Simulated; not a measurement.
{"formula": "MgS", "space_group": "R3m", "property": "point defect", "of": {"defect": "S vacancy", "site": ["S", "3a", 0, 0, 0.306]}, "method": {"name": "DD-RSH-CAM supercell at one k-point, with the atoms held where r²SCAN left them after a search in PBEsol, and corrected for its size", "program": "VASP 6.6.1, with our DFT code for the band gap and the permittivities, and pydefect 0.10.1 for the correction", "known_error": "Seven anion vacancies' levels were 0.2 eV from measured ones on average."}, "notes": ["Only the nearest neighbours are listed, so longer bonds may be left out.", "The remaining notes are on the crystal's structure and ground state.", "The gap in r²SCAN is typically 20 to 30% too narrow, by our tests."], "values": {"host_band_gap_eV": 5.6, "stable_charges": [2, 0, -1], "further_charges_may_be_stable": true, "transition_levels": [{"charges": "+2/0", "above_valence_band_eV": 3.24, "below_conduction_band_eV": 2.37}, {"charges": "0/-1", "above_valence_band_eV": 5.22, "below_conduction_band_eV": 0.38}]}, "structure": {"cell": {"a": 4.019, "c": 29.198}, "sites": [["Mg", "3a", 0, 0, 0], ["Mg", "3a", 0, 0, 0.2217], ["Mg", "3a", 0, 0, 0.4442], ["S", "3a", 0, 0, 0.084], ["S", "3a", 0, 0, 0.306], ["S", "3a", 0, 0, 0.5282]], "relaxed_in": "r²SCAN", "starting_structure": "a calculated one from the Alexandria database"}, "ground_state": {"method": "r²SCAN", "program": "our DFT code", "energy_above_hull_meV_per_atom": 26, "magnetic_order": "none"}, "notes_on_the_results": {"notes": ["Charges from +2 to −2 were calculated, in a supercell of 48 atoms whose images lie 10.6 Å apart. There, at one mean-value k-point, away from Γ, VASP relaxed 16 defect structures with PBEsol, and then, with r²SCAN, the best at each charge that the defect held. A relaxation stops, often at its first step in the second functional, once it is predicted to gain under 4 meV more in the first or 8 meV in the second, and that gain is counted. One that runs out of steps may have up to 50 meV left. The size correction (after Kumagai and Oba) uses a static permittivity of 6.2 to 6.5 by axis. Of three sites it is on the one that is lowest at a charge of +2, by 0.01 and 0.30 eV in PBEsol. Its other charges were started only there, and on another site its levels may differ.", "VASP then ran DD-RSH-CAM on five of the defect's structures and on the perfect cell, with the atoms held. Those are the states that were stable in r²SCAN or might become so, and the hybrid hasn't tested any other charge. The valence-band top is the perfect cell's highest level, moved by r²SCAN's step from its k-point to the true top, and the gap of 5.6 eV is DD-RSH-CAM's by our DFT code. DD-RSH-CAM's share of exact exchange falls from 100% at short range to 27% at long range, which is the inverse of the crystal's electronic permittivity, and is half way between at 0.4 Å.", "As the Fermi level rises through the gap, the defect's charge goes from +2 to 0, then −1. (+2/0) lies 3.24 eV above the valence-band top and 2.37 eV below the conduction-band bottom. It takes more than one electron at once, but there the charge +1 lies 0.04 eV higher, so near that a negative U isn't shown. (0/−1) lies 5.22 eV above the valence-band top and 0.38 eV below the conduction-band bottom.", "Counting from the valence-band top, the study from r²SCAN's energies, in HSE06's gap of 4.5 eV, has (+2/+1) at 2.42 eV; (+1/0) at 2.46 eV; (0/−1) at 4.48 eV. That puts (+2/+1) 2.12 eV, (+1/0) 2.07 eV and (0/−1) 0.05 eV below HSE06's conduction-band bottom.", "At a charge of +2, one Mg atom nearby moves 1.0 Å away from the site, and then has 4 S at 2.38 to 2.77 Å, while 3 other Mg atoms move 0.6 Å away from the site. At a charge of 0, its 4 nearest Mg (at first 2.46 Å away) move about 0.2 Å inwards. At a charge of −1, with one unpaired electron and 54% of the atoms' spin on four Mg, its 4 nearest Mg (at first 2.46 Å away) move about 0.3 Å inwards.", "The remaining notes are on the crystal's structure and ground state.", "The crystal lies 26 meV per atom above another structure of this formula, a measured one (COD 9008672) in space group Fm-3m."]}, "run_times": {"this_property": ["Our DFT code, r²SCAN DFPT permittivity and Born charges with their ground state (6 atoms, 100 k-points, further k-points of its own for the field's response): 22 s on 4 vCPUs (AMD EPYC).", "Our DFT code, RPA@r²SCAN dielectric matrix at one q-point with its ground state (6 atoms, 4 k-points, 1,222 empty bands, 150 eV screening cutoff): 11 s on 16 vCPUs (AMD EPYC).", "Our DFT code, DD-RSH-CAM single point (6 atoms, 49 k-points): 18 s on 16 vCPUs (AMD EPYC).", "Our DFT code, DD-RSH-CAM's screened stand-in single point with band energies (6 atoms, 49 k-points, bands at 1 k-point): 23 s on 16 vCPUs (AMD EPYC).", "Our DFT code, r²SCAN single point (6 atoms, 100 k-points): 4 s on 4 vCPUs (AMD EPYC).", "Our DFT code, HSE06 single point with band energies (6 atoms, 49 k-points, bands at 1 k-point): 17 s on 16 vCPUs (AMD EPYC).", "Our DFT code, r²SCAN single point with band energies (6 atoms, 147 k-points, bands at 4 k-points): 5 s on 4 vCPUs (AMD EPYC).", "Our DFT code, r²SCAN DFPT Γ-point phonons, permittivity and Born charges with their ground state (6 atoms, 100 k-points, further k-points of its own for the field's response): 11 s on 16 vCPUs (AMD EPYC).", "pydefect, finite-size charge corrections, 20 runs: 2 to 3 s each on 4 vCPUs (AMD EPYC), summing to 56 s.", "Its runs, timed or not, include those on the perfect crystal, and the semilocal search for the defect's structures."]}}